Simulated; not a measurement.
{"formula": "Hf2VFe5B2", "space_group": "P4/mbm", "property": "magnetic moments under pressure", "method": {"name": "r²SCAN, from cells of slightly less and more volume with the shape and atoms relaxed, at 0 K", "program": "dft", "known_error": "In our tests of r²SCAN on three strongly magnetic metals, the net moment's fall with pressure was within 12% of the measured one in two of them, but three times too small in YFe₂, and in 29 crystals whose d ln m/d ln V was 1 or more, another meta-GGA found no magnetic order in half, and typically differed by a factor of two in the rest."}, "notes": ["The values leave out spin–orbit coupling.", "The remaining notes are on the crystal's structure and ground state.", "r²SCAN puts the magnetic metals Cr, Fe and Co too low in energy beside many of their compounds, so one that has been made can seem unstable, most of all where that element is among its competing phases."], "caution": "The crystal's structure or ground state is in some doubt; see the notes after the results.", "values": {"log_moment_slope_with_log_volume": null, "hydrostatic_bulk_modulus_GPa": 245}, "structure": {"cell": {"a": 8.747, "c": 2.916}, "sites": [["Hf", "4g", 0.1757, 0.6757, 0], ["V", "2a", 0, 0, 0], ["Fe", "2c", 0, 0.5, 0.5], ["Fe", "8j", 0.0675, 0.2162, 0.5], ["B", "4g", 0.3792, 0.8792, 0]], "relaxed_in": "r²SCAN", "starting_structure": "a calculated one from the Alexandria database"}, "ground_state": {"method": "r²SCAN", "program": "dft", "energy_above_hull_meV_per_atom": 182, "magnetic_order": "ferrimagnetic", "kind_of_order_is_decided_in_this_method": false}, "notes_on_the_results": {"notes": ["With 2% less and more volume (steps of 0.02 in ln V), and the shape and atoms relaxed, in the same magnetic order, the pressure changes by +5.13 and −4.68 GPa, which is a bulk modulus of 245 GPa. Each 1% of volume changes a by 0.32% and c by 0.36%.", "The moments are lost when squeezed, so no slope is given. From the squeezed cell to the stretched one, the integral of the spin density's size is 0.004, 0.095 and 0.151 μB per atom.", "The remaining notes are on the crystal's structure and ground state.", "The magnetic order is undecided, since the lowest states are too close to rank with confidence. DFT often gives a metal weak moments that the real one lacks, so this one's may not be real."]}, "run_times": {"this_property": ["r²SCAN relaxation in a fixed cell, 6 runs (20 atoms, 384 k-points, spin-polarised): from 71 s to 5.6 min (both of those: 2 steps) on 16 vCPUs (Intel Xeon), summing to 17 min."]}}